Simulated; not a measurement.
{"subject": "Segregation of O as an interstitial to the Σ5 (310)[001] symmetric tilt boundary of Al3Sc (L12)", "series": ["Guests as interstitials at the Σ5 (310)[001] symmetric tilt boundary of Al3Sc (L12), in which the guest changes", "O as an interstitial at the grain boundaries of Al3Sc (L12), in which the boundary changes"], "method": "Plane-wave PAW r²SCAN, at a cutoff of 540 eV, with no spin–orbit coupling, zero-point energy or entropy. The periodic cell has 176 sites and one guest for every 1.06 nm² of the boundary, 8.2 Å from its images. Its size is fixed, and its second boundary, whose atoms are held, is 14.6 Å away. The learned potential PET-MAD proposed forms at the boundary from 66 starts. r²SCAN relaxed 8 of those forms, mostly the likeliest to be lowest. The perfect crystal, in a cell of 108 sites, was searched likewise. Throughout, the perfect crystal included, the guest is an added atom. It may prefer another sort of site, which isn't compared here. A guest beside a vacancy wasn't tried, and a large one may lie lower there. Relaxations ran to 0.015 eV/Å, looser than the program's default, on 4 k-points with a Gaussian smearing of 0.25 eV. Each energy is a single point on 19 k-points, at a smearing of 0.15 eV, with a search for lower electronic states, extrapolated to no smearing. In those the program solves a few k-points and interpolates to the rest, which isn't its default, and the search's trials take a coarser mesh. The other cells' meshes are about as dense. The other methods are such single points on r²SCAN's lowest structures, scaled to their own volume of Al3Sc: PBEsol (510 eV, lengths × 0.9961) and RPBE (510 eV, lengths × 1.0128). Neighbours are an element's atoms up to 1.25 times as far as its nearest. A Bader charge is left out where the program warned that the basins are ill-defined. A segregation energy is a form's energy less that of the guest's lowest form in the perfect crystal, so a negative one means that the boundary binds it. Whether the guest would dissolve or precipitate isn't tested.", "known_errors": "In our tests on 6 cases in conducting compounds, twice the area moved the lowest segregation energy by 0.03 eV on average (3% of the mean size, and at most 0.05 eV), and the change in the work of separation by 0.02 eV on average (2% of the mean size, and at most 0.03 eV). Harder searches on other potentials found a form over 0.05 eV lower, in the bulk or at the boundary, in 1 of 20 random cases, and on the faces in 1 of 20. The wider cells were of NiAl, RuAl and TiN, the searches were in those, ZrN and TaN, and neither had a silicide or an antisite. An added guest in a conducting compound has many forms. ", "lab_check": "Too few measurements could be compared to pass or fail our segregation energies in conducting compounds. Against the only one, a loosely measured free energy in NiAl, r²SCAN bound the guest too strongly, by 438% of the measured size.", "clean_boundary": {"method": "r²SCAN", "crystal": "L12", "sigma": 5, "disorientation_deg": 36.87, "energy_J_m2": 0.948, "excess_volume_A": 0.36, "work_of_separation_J_m2": 2.34, "roomiest_hole_radius_A": 2.33, "roomiest_hole_radius_in_the_bulk_A": 2.04, "repeat_in_coincidence_cells": 1, "found_by": "A search of 14,203 trials on interatomic potentials, ranked by the learned PET-MAD, varied the grains' slide, the boundary's number of atoms and its repeat, at the crystal's composition. r²SCAN relaxed the lowest candidates, and this is the lowest of those that ended soundly, or the simplest that ties with it."}, "in_the_perfect_crystal": [{"form": "interstitial", "r²SCAN": {"nearest_site_of_the_clean_cell_A": 1.7, "guest_to_neighbours_A": {"Al": [1.82, 1.82, 1.82], "Sc": [2.12]}, "guest_Voronoi_volume_A3": 10.5, "largest_move_of_the_host_A": 0.13, "guest_Bader_charge_e": -1.87}}, {"form": "interstitial", "r²SCAN": {"nearest_site_of_the_clean_cell_A": 1.53, "guest_to_neighbours_A": {"Al": [1.76, 1.76], "Sc": [2.21, 2.21]}, "guest_Voronoi_volume_A3": 10.5, "largest_move_of_the_host_A": 0.24, "guest_Bader_charge_e": -1.8, "above_the_lowest_eV": 0.36}}], "at_the_boundary": [{"form": "interstitial, 1.2 Å from the plane", "such_places_per_nm2": 1.89, "r²SCAN": {"nearest_site_of_the_clean_cell_A": 1.59, "guest_to_neighbours_A": {"Al": [1.8], "Sc": [2.05, 2.19, 2.19]}, "guest_Voronoi_volume_A3": 12.9, "largest_move_of_the_host_A": 0.58, "segregation_energy_eV": -0.92}}, {"form": "interstitial, 0.3 Å from the plane", "such_places_per_nm2": 1.89, "r²SCAN": {"nearest_site_of_the_clean_cell_A": 1.52, "guest_to_neighbours_A": {"Al": [1.78, 1.81], "Sc": [2.17, 2.17]}, "guest_Voronoi_volume_A3": 11.2, "largest_move_of_the_host_A": 0.26, "segregation_energy_eV": -0.86}}, {"form": "interstitial, 1.0 Å from the plane", "such_places_per_nm2": 3.79, "r²SCAN": {"nearest_site_of_the_clean_cell_A": 1.71, "guest_to_neighbours_A": {"Al": [1.84, 1.86], "Sc": [2.11, 2.13]}, "guest_Voronoi_volume_A3": 12.3, "largest_move_of_the_host_A": 0.2, "segregation_energy_eV": -0.8}}, {"form": "interstitial, 0.9 Å from the plane", "such_places_per_nm2": 1.89, "r²SCAN": {"nearest_site_of_the_clean_cell_A": 1.76, "guest_to_neighbours_A": {"Al": [1.92, 1.94, 2.03, 2.04], "Sc": [2.37]}, "guest_Voronoi_volume_A3": 10.8, "largest_move_of_the_host_A": 0.15, "guest_Bader_charge_e": -1.93, "segregation_energy_eV": -0.79}}, {"form": "interstitial, 1.7 Å from the plane", "such_places_per_nm2": 1.89, "r²SCAN": {"nearest_site_of_the_clean_cell_A": 1.91, "guest_to_neighbours_A": {"Al": [1.96, 2.07, 2.08], "Sc": [2.14, 2.14]}, "guest_Voronoi_volume_A3": 11.3, "largest_move_of_the_host_A": 0.07, "segregation_energy_eV": -0.73}}, {"form": "interstitial, 2.0 Å from the plane", "such_places_per_nm2": 3.79, "r²SCAN": {"nearest_site_of_the_clean_cell_A": 1.69, "guest_to_neighbours_A": {"Al": [1.82, 1.85], "Sc": [2.03, 2.1]}, "guest_Voronoi_volume_A3": 11.7, "largest_move_of_the_host_A": 0.16, "guest_Bader_charge_e": -1.74, "segregation_energy_eV": -0.68}}], "lowest_form": {"segregation_energy_eV": {"r²SCAN": -0.92, "PBEsol": -0.84, "RPBE": -0.8}, "agreement": "The methods agree on the sign. In r²SCAN, PBEsol and RPBE the boundary binds the guest. They span 0.12 eV, or 13% of the largest."}, "cohesion": {"method": "The cell is parted at the weakest cut that was found for the clean boundary (others may be as weak) by 13 Å of vacuum, with a dipole correction, and relaxed. The change in the work of separation is the guest's energy on the faces less that in its lowest form at the boundary (Rice and Wang's measure), so a positive one strengthens it and a negative one embrittles it. This is ideal brittle parting, with no plasticity, and it matters only as far as the guest gathers there. r²SCAN relaxed 3 of the potential's forms on the faces.", "lab_check": "Too few measurements could be compared to pass or fail our changes to cohesion in conducting compounds. r²SCAN had the right sign for 0 of 2 guests that mechanical tests find to strengthen NiAl's boundaries, or for 2 of 2 with the guest left where the cut finds it. No other compound was checked.", "with_the_guest_in_its_lowest_form_on_or_just_under_either_face": {"form": "added, 0.4 Å beyond the outermost plane of a face that ends in Al and Sc", "r²SCAN": {"guest_to_neighbours_A": {"Al": [1.79], "Sc": [2.06, 2.06]}, "largest_move_of_the_host_A": 0.52, "change_in_work_function_eV": 0.05, "segregation_energy_eV": -1.94}, "change_in_work_of_separation_eV_per_guest": {"r²SCAN": -1.02, "PBEsol": -1.07, "RPBE": -1.13}, "at_this_coverage": {"r²SCAN": {"J_m2": -0.15, "percent_of_the_clean_work": -6.6}}, "agreement": "The methods agree on the sign. In r²SCAN, PBEsol and RPBE it lowers the work of separation of the boundary. They span 0.11 eV, or 10% of the largest."}, "with_the_guest_left_where_that_cut_finds_it": {"form": "added, 0.7 Å beyond the outermost plane of a face that ends in Al", "r²SCAN": {"guest_to_neighbours_A": {"Al": [1.78], "Sc": [2.09, 2.1]}, "largest_move_of_the_host_A": 0.38, "guest_Bader_charge_e": -1.55, "change_in_work_function_eV": -0.08, "segregation_energy_eV": -1.5}, "change_in_work_of_separation_eV_per_guest": {"r²SCAN": -0.58, "PBEsol": -0.65, "RPBE": -0.71}, "at_this_coverage": {"r²SCAN": {"J_m2": -0.09, "percent_of_the_clean_work": -3.8}}, "agreement": "The methods agree on the sign. In r²SCAN, PBEsol and RPBE it lowers the work of this parting, which isn't the easiest. They span 0.13 eV, or 18% of the largest."}}, "structure": {"about": "The lowest form at the boundary, relaxed in r²SCAN, in Å, from the guest outwards. The boundary is normal to z.", "cell": [[8.173, 0.0, 0.0], [4.087, 12.923, 0.0], [0.0, 0.0, 29.149]], "atoms": "O 0.00 0.00 0.00; Al 0.00 1.17 1.37; Sc 0.00 -0.44 -2.00; Sc 1.88 -0.88 0.68; Sc -1.88 -0.88 0.68; Al 0.00 -3.10 0.03; Al 0.00 -1.64 2.74; Al 2.58 1.80 -0.62; Al -2.58 1.80 -0.62; Al 0.00 3.63 0.00; Al 2.04 -2.46 -1.75; Al -2.05 -2.46 -1.75; Al -1.99 0.35 3.30; Al 1.99 0.35 3.30; Al 2.00 1.38 -3.07; Al -2.01 1.37 -3.07; Sc 2.07 2.97 2.03; Sc -2.07 2.97 2.03; Al 4.09 0.91 1.44; Al 2.06 -3.51 2.05; Al -2.06 -3.51 2.05; Sc -4.09 -0.42 -2.02; Al 0.00 2.33 4.00; Al 0.00 -3.09 -3.47; Al 2.04 -1.12 -4.15; Al -2.05 -1.13 -4.15; Sc 0.00 3.42 -3.42; Al 0.00 0.81 -4.77; Al -4.09 -2.82 0.07; Al 2.03 4.26 -1.57; Al -2.03 4.26 -1.57; Al -4.09 -1.59 2.62; Al 2.10 -4.81 -0.33; Al -2.10 -4.81 -0.33; Al 0.00 -0.30 5.27; Sc -2.05 -2.25 4.62; Sc 2.06 -2.25 4.62; Al 0.00 4.88 2.68; Al 4.09 3.94 0.06; Al 0.00 -5.57 1.32; Al 0.00 -4.18 3.97; Al 1.98 5.62 0.69; Al -1.98 5.62 0.69; Al 2.05 -4.89 -2.99; Al -2.06 -4.89 -2.99; Al 4.09 2.29 3.98; Al -4.09 -3.08 -3.47; Sc 4.08 3.34 -3.29; Al 4.08 0.81 -4.76; Sc 0.00 -1.74 -6.11; Al 2.05 2.83 -5.39; Al -2.06 2.83 -5.39; Sc -2.05 1.64 5.93; Sc 2.04 1.64 5.93; Sc 0.00 6.32 -1.62; Al -2.04 4.23 4.64; Al 2.04 4.23 4.64; Al -4.09 -0.29 5.24; Al 2.04 -3.66 -5.48; Al -2.05 -3.66 -5.48; Al 4.09 4.88 2.73; Al -4.09 -5.48 1.35; Al 2.04 0.22 -6.71; Al -2.05 0.22 -6.71; Al 2.05 5.43 -4.01; Al -2.06 5.43 -4.01; Al -4.09 -4.18 3.97; Al 0.00 -2.89 6.56; Sc 2.05 -6.13 3.37; Sc -2.05 -6.12 3.37; Sc 0.00 -5.59 -4.86; Al 0.00 3.58 6.57; Al -2.05 -0.94 7.19; Al 2.05 -0.94 7.19; Sc -4.09 -1.74 -6.11; Sc 0.00 2.16 -7.35; Al 0.00 4.73 -6.03; Sc 4.08 6.42 -1.60; Al 2.04 -4.82 5.94; Al -2.04 -4.82 5.94; Al 0.00 1.00 7.86; Al 0.00 6.15 5.30; Al -4.09 -2.89 6.56; Sc -4.09 -5.60 -4.87; Al 4.09 3.58 6.57; Al 0.00 -4.31 -7.41; Al 2.04 -2.36 -8.04; Al -2.05 -2.36 -8.04; Al 4.08 4.72 -6.00; Al 0.00 -0.42 -8.66; Sc 4.08 2.16 -7.35; Al 4.09 1.01 7.86; Al 4.09 6.16 5.31; Al 2.04 4.09 -8.01; Al -2.05 4.09 -8.02; Al 0.00 -1.60 9.12; Al 2.04 2.94 8.56; Al -2.04 2.94 8.56; Sc -2.04 5.52 7.25; Sc 2.04 5.52 7.25; Al 2.04 -6.26 -6.73; Al -2.04 -6.26 -6.73; Sc -2.04 -3.52 8.50; Sc 2.05 -3.52 8.50; Al -4.09 -4.31 -7.41; Al -4.09 -0.42 -8.66; Al 0.00 -5.47 7.89; Al 2.04 1.52 -9.30; Al -2.04 1.52 -9.30; Sc -2.04 0.34 9.73; Sc 2.04 0.34 9.73; Al -4.09 -1.60 9.12; Al 0.00 4.83 9.19; Sc 0.00 -3.01 -9.98; Al -4.09 -5.47 7.89; Al 0.00 3.45 -9.95; Sc 0.00 6.02 -8.65; Al 2.04 -4.96 -9.33; Al -2.04 -4.96 -9.33; Al 0.00 2.24 10.58; Al 2.04 -1.06 -10.62; Al -2.04 -1.06 -10.62; Al 4.09 4.83 9.19; Sc -4.09 -3.01 -9.98; Al 0.00 -4.15 10.47; Sc 0.00 0.89 -11.23; Al 4.08 3.45 -9.95; Sc 4.08 6.02 -8.66; Al -2.04 -2.18 11.14; Al 2.04 -2.18 11.14; Al 4.09 2.24 10.58; Al 0.00 -0.37 11.61; Al 2.04 -6.06 9.84; Al -2.04 -6.06 9.84; Al -4.09 -4.15 10.47; Sc 4.09 0.89 -11.23; Al 2.04 5.39 -10.62; Al -2.04 5.39 -10.62; Sc 2.04 4.27 11.19; Sc -2.04 4.28 11.19; Al -4.09 -0.37 11.61; Al 2.04 2.80 -11.91; Al -2.04 2.80 -11.91; Al 0.00 -5.60 -11.27; Al 2.04 -3.64 -11.91; Al 0.00 -1.71 -12.51; Al -2.04 -3.64 -11.91; Al 0.00 6.26 11.51; Al 0.00 -2.82 12.84; Sc 2.04 1.36 12.97; Sc -2.04 1.36 12.97; Al -4.09 -5.60 -11.27; Al -4.09 -1.71 -12.51; Sc 0.00 4.73 -12.55; Al -2.04 0.29 -13.26; Al 2.04 0.29 -13.26; Al 0.00 3.49 13.01; Sc 2.04 -4.86 12.62; Sc -2.04 -4.86 12.62; Al 4.09 6.26 11.51; Al -4.09 -2.82 12.84; Sc 4.09 4.73 -12.54; Al 0.00 2.09 -13.90; Al 4.09 3.49 13.01; Al 0.00 -0.45 14.25; Sc 0.00 -4.28 -13.81; Al 4.09 2.09 -13.90; Al -4.09 -0.45 14.25; Al 2.04 -2.35 -14.52; Al -2.04 -2.35 -14.52; Al 2.04 -6.24 -13.33; Al -2.04 -6.24 -13.33; Sc -4.09 -4.28 -13.81; Al 2.04 4.05 -14.55; Al -2.04 4.05 -14.55; Al 0.00 6.05 14.04; Al 4.09 6.05 14.04"}, "run_times": ["relaxations with the learned potential PET-MAD, which propose the guest's sites, 3 runs (108 to 176 atoms): 140 to 405 s each on 16 vCPUs (AMD EPYC).", "r²SCAN relaxation, 13 runs (108 to 177 atoms): 58 to 465 s each on 8 vCPUs (AMD EPYC, Intel Xeon).", "r²SCAN single point, with a search for lower electronic states, in the DFT code, 3 runs (108 to 109 atoms): 312 to 493 s each on 8 vCPUs (AMD EPYC).", "PBEsol stresses of the perfect crystal, for its lattice, in the DFT code (4 atoms): 5 s on 16 vCPUs (AMD EPYC).", "PBEsol single point, with a search for lower electronic states, in the DFT code, 2 runs (108 to 109 atoms): 144 to 146 s each on 8 vCPUs (AMD EPYC).", "RPBE stresses of the perfect crystal, for its lattice, in the DFT code (4 atoms): 5 s on 16 vCPUs (AMD EPYC).", "RPBE single point, with a search for lower electronic states, in the DFT code, 2 runs (108 to 109 atoms): 130 to 171 s each on 8 vCPUs (AMD EPYC).", "r²SCAN single point, with a search for lower electronic states, in the DFT code, in which at least one calculation stopped for want of memory, 7 runs (176 to 177 atoms): 670 to 929 s each on 16 vCPUs (AMD EPYC, Intel Xeon).", "r²SCAN single point, with a search for lower electronic states, in the DFT code, 10 runs (176 to 177 atoms): 45 to 85 s each on one H200.", "PBEsol single point, with a search for lower electronic states, in the DFT code, 5 runs (176 to 177 atoms): 23 to 41 s each on one H200.", "RPBE single point, with a search for lower electronic states, in the DFT code, 5 runs (176 to 177 atoms): 25 to 43 s each on one H200.", "r²SCAN relaxation, 5 runs (176 to 177 atoms): 12 to 18 s each on one H200."]}